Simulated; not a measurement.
{"material": "NbGa₃ on BAs(001)", "family": "metallic compounds on III–V and II–VI semiconductors", "design": {"semiconductor": "BAs", "face": "(001)", "contact": "NbGa3"}, "name": "NbGa₃ on BAs(001)", "semiconductor": "BAs", "semiconductor_face": "(001)", "contact": "NbGa3", "contact_structure": "relaxed from COD 8107412", "contact_space_group": "I4/mmm", "spin": "none, so any magnetic order is left out", "terminating_element": null, "segregated_element": null, "method": "Periodic cells of alternating semiconductor and contact, each with two interfaces and its own orientation of the contact, which takes the strain. The learned potential PET-MAD chose each cell's endings and arrangement. Our DFT code then relaxed all but the semiconductor's middle in r²SCAN (PAW, 480 eV). A barrier joins r²SCAN's Fermi level to the bulk's HSE06 band edges through the electrostatic potential in that middle, with spin–orbit coupling in the valence edge. It and the interface energy are means of the cell's two interfaces. The interface energy is against the bulk semiconductor and the strained contact, whose strain energy is the learned potential's, at the chemical potentials given, which are in the middle of any range that is left free, and against the pure element for any added atoms. That with no reservoir has each cell at the potentials that favour it least, of those that the two crystals allow. A relaxation has settled once its forces are under 0.12 eV/Å and the next step promises under 0.03 eV, or once they are under 0.35 eV/Å and two steps have gained under 0.03 eV.", "check_against_measurements": {"summary": "This method failed its comparison with measurements on such contacts. Against 47 published barriers of cleanly laid contacts on III–V crystals, nearly all pure metals and two on an antimony-covered face, it was 0.30 eV off (root mean square), and 0.19 eV too low on average. The difference between two contacts on one crystal was 0.22 eV off, which is worse than the 0.17 eV of predicting none, though the difference between two semiconductors under one metal did beat that. These compounds, the ordered alloys and interface energies are unchecked. So these values are this method's, and aren't known to be a real contact's.", "properties": {}}, "notes": ["arsenic's chemical potential is against its layers as r²SCAN relaxed them, which lie much further apart than in grey arsenic", "every interface is clean and at 0 K; the search lets the outer 3 to 4 Å of each crystal mix, which for a reactive metal can take up most or all of the contact, as that may be only 11 Å thick", "the search is short and can miss the lowest arrangement, and the barriers have no image lowering or band bending", "the k-mesh is shifted to leave out the zone's centre, so states at a band's very edge aren't sampled; a negative barrier means that the Fermi level lies in the band, and its size is rough", "VASP supplied the band edges' small steps from the k-mesh to the true extrema, and the spin–orbit shift"], "caution": "Some of these results are doubtful; see the notes after them.", "electron_barrier_eV": 1.19, "hole_barrier_eV": 0.57, "hse06_band_gap_eV": 1.76, "interface_energy_J_per_m2": 1.22, "interface_energy_with_no_reservoir_J_per_m2": 1.33, "values_are": "means over the cells", "cells_without_a_result": 0, "barrier_standard_error_eV": 0.16, "barrier_standard_error_is": "from the difference between a cell's two interfaces", "chemical_potentials_against_the_elements_eV": {"B": -0.1, "As": -0.1, "Nb": -0.69, "Ga": -0.23}, "cells": [{"contact_face": "(001)", "contact_strains_percent": [-0.2, -0.2], "area_angstrom2": 57.3, "formula": "As46B40Ga46Nb16", "electron_barrier_eV": 1.2, "hole_barrier_eV": 0.56, "interface_energy_J_per_m2": 1.27, "rough_electron_barriers_at_the_semiconductors_upper_and_lower_faces_from_the_field_in_its_middle_eV": [0.9, 1.5], "k_mesh": [4, 4, 1], "largest_force_eV_per_angstrom": 0.129, "relaxation_settled": true, "thickest_mixed_layer_angstrom": 0.2, "contact_atoms": 62, "contact_atoms_over_3.6_angstrom_from_the_semiconductors": 44, "structure_from_the_learned_potential": {"lattice_angstrom": [[3.384, 6.769, 0.0], [-6.769, 3.384, 0.0], [1.085, -4.117, 39.037]], "species": ["Ga", "Ga", "Ga", "Ga", "Ga", "Ga", "Ga", "Ga", "Nb", "Nb", "Ga", "Ga", "Nb", "Nb", "Ga", "Ga", "As", "As", "As", "As", "As", "B", "B", "B", "B", "B", "As", "As", "As", "As", "As", "B", "B", "B", "B", "B", "As", "As", "As", "As", "As", "B", "B", "B", "B", "B", "As", "As", "As", "As", "As", "B", "B", "B", "B", "B", "As", "As", "As", "As", "As", "B", "B", "B", "B", "B", "As", "As", "As", "As", "As", "B", "B", "B", "B", "B", "As", "As", "As", "As", "As", "B", "B", "B", "B", "B", "As", "As", "As", "As", "As", "B", "B", "B", "B", "B", "As", "As", "As", "As", "As", "Ga", "Ga", "Ga", "Ga", "Ga", "Ga", "As", "Nb", "Nb", "Nb", "Ga", "Nb", "Ga", "Ga", "Ga", "Ga", "Ga", "Ga", "Ga", "Ga", "Ga", "Ga", "Ga", "Nb", "Nb", "Nb", "Nb", "Ga", "Ga", "Ga", "Ga", "Ga", "Ga", "Ga", "Ga", "Ga", "Ga", "Ga", "Ga", "Nb", "Nb", "Nb", "Nb", "Ga", "Ga", "Ga", "Ga"], "cartesian_positions_angstrom": [[-3.391, 6.77, -13.568], [-5.083, 3.387, -13.552], [0.817, 2.515, -13.511], [-0.831, 7.647, -13.512], [-2.549, 4.199, -13.502], [2.535, 5.96, -13.504], [-0.007, 5.079, -13.484], [-1.698, 1.694, -13.413], [-4.24, 5.061, -11.512], [-2.546, 8.478, -11.516], [1.757, 4.254, -11.356], [-1.772, 5.9, -11.352], [0.694, 6.79, -11.288], [-0.708, 3.363, -11.283], [-0.037, 0.726, -10.963], [-3.364, 2.654, -10.973], [0.002, 5.074, -9.128], [-3.307, 8.047, -8.961], [-3.457, 5.499, -8.962], [0.073, 8.154, -8.918], [-0.069, 1.998, -8.916], [1.716, 5.026, -7.826], [-1.712, 5.129, -7.828], [-5.121, 5.174, -7.769], [-1.646, 8.368, -7.77], [-1.692, 1.692, -7.728], [-5.075, 3.387, -6.664], [-1.728, 3.419, -6.604], [1.729, 6.738, -6.603], [1.664, 3.412, -6.52], [-1.661, 6.745, -6.522], [0.036, 6.75, -5.37], [-3.408, 3.402, -5.409], [-3.384, 6.77, -5.36], [-6.744, 3.369, -5.409], [-0.036, 3.406, -5.37], [-3.379, 1.7, -4.202], [-3.392, 5.074, -4.185], [-3.375, 8.467, -4.186], [-0.004, 1.688, -4.202], [0.0, 5.079, -4.169], [1.692, 5.077, -2.992], [-1.692, 1.692, -2.992], [-1.692, 5.077, -2.992], [-1.692, 8.461, -2.992], [-5.077, 5.077, -2.992], [1.692, 6.769, -1.795], [-1.692, 3.384, -1.795], [-1.692, 6.769, -1.795], [-5.077, 3.384, -1.795], [1.692, 3.384, -1.795], [-3.384, 6.769, -0.598], [-6.769, 3.384, -0.598], [0.0, 3.384, -0.598], [0.0, 6.769, -0.598], [-3.384, 3.384, -0.598], [-3.384, 8.461, 0.598], [0.0, 1.692, 0.598], [0.0, 5.077, 0.598], [-3.384, 1.692, 0.598], [-3.384, 5.077, 0.598], [-1.692, 5.077, 1.795], [-1.692, 8.461, 1.795], [-5.077, 5.077, 1.795], [1.692, 5.077, 1.795], [-1.692, 1.692, 1.795], [-1.692, 6.769, 2.992], [-5.077, 3.384, 2.992], [-5.077, 6.769, 2.992], [1.692, 6.769, 2.992], [-1.692, 3.384, 2.992], [-0.001, 3.392, 4.189], [-0.002, 6.772, 4.186], [-3.38, 3.379, 4.188], [-3.386, 6.76, 4.191], [-3.387, 10.15, 4.179], [-0.012, 5.092, 5.391], [-3.382, 1.69, 5.385], [-3.369, 5.061, 5.394], [-3.382, 8.46, 5.376], [-0.011, 1.69, 5.366], [-5.09, 5.034, 6.538], [1.689, 5.115, 6.559], [-1.691, 8.422, 6.573], [-1.69, 1.726, 6.584], [-1.683, 5.075, 6.639], [1.681, 3.371, 7.646], [-5.091, 3.321, 7.744], [1.7, 6.837, 7.784], [-1.686, 6.774, 7.85], [-1.692, 3.383, 7.854], [-3.472, 6.767, 8.906], [0.086, 3.386, 8.951], [-6.755, 3.385, 8.993], [-3.453, 3.364, 9.001], [0.046, 6.827, 9.054], [-3.787, 5.101, 10.059], [0.412, 5.075, 10.088], [-3.845, 8.405, 10.1], [0.482, 1.678, 10.154], [-3.404, 1.77, 10.3], [-2.998, 5.16, 12.441], [-1.434, 8.635, 12.407], [-2.109, 2.677, 12.387], [-0.349, 4.624, 12.411], [-3.922, 7.811, 12.538], [-5.88, 4.272, 12.54], [1.895, 6.865, 12.644], [-2.325, 6.884, 14.52], [-3.988, 3.521, 14.531], [1.102, 5.19, 14.618], [-4.92, 6.03, 14.302], [-0.655, 1.796, 14.679], [0.179, 7.725, 14.42], [-1.442, 4.353, 14.784], [-3.133, 9.426, 14.82], [-2.321, 2.642, 16.783], [-5.671, 4.39, 16.772], [-0.606, 6.059, 16.756], [-4.01, 7.694, 16.762], [-3.18, 5.205, 16.746], [0.252, 3.489, 16.792], [-1.435, 8.568, 16.758], [1.908, 6.9, 16.804], [-3.149, 9.42, 18.941], [0.218, 7.73, 18.937], [-4.841, 6.036, 18.945], [-1.467, 4.355, 18.952], [-3.998, 3.502, 18.974], [-0.618, 1.81, 19.001], [-2.312, 6.884, 18.971], [1.078, 5.192, 18.979], [-1.468, 8.58, 21.139], [1.926, 6.882, 21.141], [-3.156, 5.197, 21.141], [0.234, 3.502, 21.145], [-5.692, 4.345, 21.143], [-2.312, 2.657, 21.138], [-4.0, 7.732, 21.147], [-0.618, 6.039, 21.144], [1.092, 5.189, 23.305], [-2.326, 6.889, 23.305], [-0.608, 1.797, 23.287], [-4.011, 3.51, 23.285], [-3.153, 9.421, 23.424], [0.226, 7.732, 23.373], [-4.849, 6.041, 23.421], [-1.458, 4.346, 23.374]]}, "structure_relaxed_in_r2scan": {"lattice_angstrom": [[3.384, 6.769, 0.0], [-6.769, 3.384, 0.0], [1.088, -4.107, 39.183]], "species": ["Ga", "Ga", "Ga", "Ga", "Ga", "Ga", "Ga", "Ga", "Nb", "Nb", "Ga", "Ga", "Nb", "Nb", "Ga", "Ga", "As", "As", "As", "As", "As", "B", "B", "B", "B", "B", "As", "As", "As", "As", "As", "B", "B", "B", "B", "B", "As", "As", "As", "As", "As", "B", "B", "B", "B", "B", "As", "As", "As", "As", "As", "B", "B", "B", "B", "B", "As", "As", "As", "As", "As", "B", "B", "B", "B", "B", "As", "As", "As", "As", "As", "B", "B", "B", "B", "B", "As", "As", "As", "As", "As", "B", "B", "B", "B", "B", "As", "As", "As", "As", "As", "B", "B", "B", "B", "B", "As", "As", "As", "As", "As", "Ga", "Ga", "Ga", "Ga", "Ga", "Ga", "As", "Nb", "Nb", "Nb", "Ga", "Nb", "Ga", "Ga", "Ga", "Ga", "Ga", "Ga", "Ga", "Ga", "Ga", "Ga", "Ga", "Nb", "Nb", "Nb", "Nb", "Ga", "Ga", "Ga", "Ga", "Ga", "Ga", "Ga", "Ga", "Ga", "Ga", "Ga", "Ga", "Nb", "Nb", "Nb", "Nb", "Ga", "Ga", "Ga", "Ga"], "cartesian_positions_angstrom": [[-3.401, 6.757, -13.652], [-5.094, 3.373, -13.632], [0.822, 2.511, -13.56], [-0.852, 7.622, -13.557], [-2.559, 4.178, -13.569], [2.522, 5.952, -13.569], [-0.017, 5.063, -13.543], [-1.707, 1.681, -13.496], [-4.232, 5.026, -11.583], [-2.578, 8.49, -11.593], [1.751, 4.208, -11.313], [-1.788, 5.92, -11.325], [0.69, 6.781, -11.346], [-0.728, 3.342, -11.358], [-0.047, 0.71, -10.979], [-3.377, 2.646, -10.983], [0.008, 5.115, -9.037], [-3.298, 8.044, -8.96], [-3.466, 5.504, -8.961], [0.08, 8.088, -8.909], [-0.082, 2.079, -8.925], [1.74, 5.035, -7.816], [-1.732, 5.128, -7.821], [-5.128, 5.175, -7.783], [-1.642, 8.369, -7.775], [-1.688, 1.692, -7.737], [-5.077, 3.388, -6.666], [-1.736, 3.417, -6.599], [1.742, 6.742, -6.593], [1.668, 3.411, -6.52], [-1.669, 6.747, -6.516], [0.038, 6.749, -5.372], [-3.413, 3.408, -5.406], [-3.385, 6.77, -5.35], [-6.737, 3.366, -5.401], [-0.036, 3.408, -5.373], [-3.382, 1.699, -4.204], [-3.395, 5.075, -4.18], [-3.374, 8.465, -4.179], [-0.002, 1.689, -4.202], [0.0, 5.078, -4.169], [1.692, 5.077, -2.992], [-1.692, 1.692, -2.992], [-1.692, 5.077, -2.992], [-1.692, 8.461, -2.992], [-5.077, 5.077, -2.992], [1.692, 6.769, -1.795], [-1.692, 3.384, -1.795], [-1.692, 6.769, -1.795], [-5.077, 3.384, -1.795], [1.692, 3.384, -1.795], [-3.384, 6.769, -0.598], [-6.769, 3.384, -0.598], [0.0, 3.384, -0.598], [0.0, 6.769, -0.598], [-3.384, 3.384, -0.598], [-3.384, 8.461, 0.598], [0.0, 1.692, 0.598], [0.0, 5.077, 0.598], [-3.384, 1.692, 0.598], [-3.384, 5.077, 0.598], [-1.692, 5.077, 1.795], [-1.692, 8.461, 1.795], [-5.077, 5.077, 1.795], [1.692, 5.077, 1.795], [-1.692, 1.692, 1.795], [-1.692, 6.769, 2.992], [-5.077, 3.384, 2.992], [-5.077, 6.769, 2.992], [1.692, 6.769, 2.992], [-1.692, 3.384, 2.992], [0.0, 3.392, 4.187], [-0.002, 6.774, 4.186], [-3.38, 3.38, 4.187], [-3.386, 6.76, 4.191], [-3.387, 10.15, 4.178], [-0.01, 5.092, 5.388], [-3.382, 1.691, 5.384], [-3.372, 5.061, 5.392], [-3.383, 8.459, 5.374], [-0.01, 1.692, 5.361], [-5.092, 5.034, 6.536], [1.689, 5.115, 6.559], [-1.692, 8.426, 6.569], [-1.686, 1.731, 6.575], [-1.682, 5.079, 6.629], [1.679, 3.366, 7.648], [-5.087, 3.322, 7.748], [1.705, 6.843, 7.775], [-1.688, 6.777, 7.837], [-1.689, 3.385, 7.842], [-3.471, 6.764, 8.899], [0.08, 3.378, 8.948], [-6.753, 3.385, 8.99], [-3.439, 3.367, 9.001], [0.044, 6.842, 9.038], [-3.779, 5.104, 10.06], [0.405, 5.081, 10.051], [-3.846, 8.403, 10.074], [0.465, 1.669, 10.157], [-3.352, 1.775, 10.313], [-2.937, 5.169, 12.416], [-1.386, 8.626, 12.424], [-2.056, 2.75, 12.469], [-0.335, 4.77, 12.39], [-3.843, 7.853, 12.523], [-5.898, 4.23, 12.56], [1.86, 6.86, 12.596], [-2.336, 6.88, 14.514], [-3.984, 3.534, 14.528], [1.128, 5.193, 14.584], [-4.936, 6.037, 14.288], [-0.673, 1.752, 14.661], [0.158, 7.721, 14.45], [-1.417, 4.341, 14.815], [-3.112, 9.412, 14.88], [-2.314, 2.643, 16.833], [-5.677, 4.387, 16.824], [-0.615, 6.047, 16.806], [-4.009, 7.672, 16.784], [-3.174, 5.189, 16.796], [0.244, 3.487, 16.828], [-1.424, 8.566, 16.814], [1.896, 6.889, 16.827], [-3.158, 9.408, 18.944], [0.217, 7.728, 18.957], [-4.845, 6.04, 18.957], [-1.47, 4.344, 18.967], [-4.005, 3.499, 19.039], [-0.622, 1.802, 19.043], [-2.314, 6.875, 19.028], [1.069, 5.191, 19.035], [-1.472, 8.574, 21.187], [1.923, 6.875, 21.189], [-3.162, 5.192, 21.189], [0.231, 3.495, 21.183], [-5.698, 4.34, 21.181], [-2.313, 2.652, 21.193], [-4.002, 7.728, 21.2], [-0.622, 6.033, 21.188], [1.066, 5.185, 23.327], [-2.309, 6.884, 23.329], [-0.595, 1.79, 23.327], [-4.034, 3.51, 23.328], [-3.168, 9.406, 23.502], [0.231, 7.736, 23.446], [-4.847, 6.048, 23.501], [-1.474, 4.333, 23.453]]}}, {"contact_face": "(112)", "contact_strains_percent": [4.6, -0.2], "area_angstrom2": 57.3, "formula": "As50B45Ga36Nb12", "electron_barrier_eV": 1.18, "hole_barrier_eV": 0.58, "interface_energy_J_per_m2": 1.17, "rough_electron_barriers_at_the_semiconductors_upper_and_lower_faces_from_the_field_in_its_middle_eV": [1.06, 1.3], "k_mesh": [4, 4, 1], "largest_force_eV_per_angstrom": 0.102, "relaxation_settled": true, "thickest_mixed_layer_angstrom": 0.0, "contact_atoms": 48, "contact_atoms_over_3.6_angstrom_from_the_semiconductors": 32, "structure_from_the_learned_potential": {"lattice_angstrom": [[3.384, 6.769, 0.0], [-6.769, 3.384, 0.0], [0.449, 0.094, 37.461]], "species": ["Ga", "Ga", "Ga", "Ga", "Ga", "Ga", "Nb", "Nb", "Ga", "Ga", "Ga", "Ga", "Nb", "Nb", "Ga", "Ga", "As", "As", "As", "As", "As", "B", "B", "B", "B", "B", "As", "As", "As", "As", "As", "B", "B", "B", "B", "B", "As", "As", "As", "As", "As", "B", "B", "B", "B", "B", "As", "As", "As", "As", "As", "B", "B", "B", "B", "B", "As", "As", "As", "As", "As", "B", "B", "B", "B", "B", "As", "As", "As", "As", "As", "B", "B", "B", "B", "B", "As", "As", "As", "As", "As", "B", "B", "B", "B", "B", "As", "As", "As", "As", "As", "B", "B", "B", "B", "B", "As", "As", "As", "As", "As", "B", "B", "B", "B", "B", "As", "As", "As", "As", "As", "Ga", "Ga", "Ga", "Nb", "Nb", "Ga", "Ga", "Ga", "Nb", "Nb", "Ga", "Ga", "Ga", "Ga", "Ga", "Ga", "Ga", "Ga", "Ga", "Ga", "Ga", "Ga", "Nb", "Nb", "Ga", "Ga", "Ga", "Ga", "Ga", "Ga", "Nb", "Nb"], "cartesian_positions_angstrom": [[-4.857, 5.632, -16.052], [-2.712, 7.715, -16.044], [-4.047, 3.074, -16.0], [-1.048, 2.627, -15.98], [1.092, 4.758, -16.018], [0.234, 7.35, -15.95], [-1.847, 5.158, -15.98], [-0.113, 0.144, -15.877], [-3.454, 6.033, -13.886], [-2.612, 3.464, -13.746], [2.565, 5.166, -13.794], [-0.299, 5.747, -13.744], [0.435, 3.189, -13.775], [-1.455, 8.168, -13.696], [-1.706, 1.012, -13.565], [-5.411, 4.136, -13.462], [-1.659, 3.942, -11.409], [-1.667, 6.631, -11.368], [-5.067, 2.962, -11.357], [1.627, 3.792, -11.346], [1.738, 6.384, -11.283], [-3.374, 3.41, -10.248], [-3.414, 6.787, -10.196], [-3.35, 10.056, -10.161], [0.02, 6.726, -10.13], [-0.019, 3.506, -10.139], [-0.001, 1.698, -9.064], [-3.326, 1.707, -9.023], [-3.439, 5.086, -9.007], [-3.364, 8.43, -8.911], [-0.019, 5.105, -8.862], [-5.107, 5.085, -7.802], [-1.665, 1.691, -7.804], [-1.65, 8.46, -7.78], [-1.741, 5.091, -7.76], [1.702, 5.071, -7.724], [-5.075, 3.392, -6.594], [-1.698, 3.382, -6.589], [1.706, 6.784, -6.574], [-1.69, 6.779, -6.57], [-5.082, 6.757, -6.568], [0.005, 6.77, -5.38], [-3.386, 3.384, -5.389], [-3.385, 6.771, -5.377], [-6.762, 3.388, -5.382], [-0.007, 3.383, -5.381], [-3.386, 1.695, -4.188], [-3.381, 5.076, -4.188], [-3.385, 8.465, -4.186], [0.0, 1.693, -4.185], [0.002, 5.077, -4.187], [1.692, 5.077, -2.992], [-1.692, 1.692, -2.992], [-1.692, 5.077, -2.992], [-1.692, 8.461, -2.992], [-5.077, 5.077, -2.992], [1.692, 6.769, -1.795], [-1.692, 3.384, -1.795], [-1.692, 6.769, -1.795], [-5.077, 3.384, -1.795], [1.692, 3.384, -1.795], [-3.384, 6.769, -0.598], [-6.769, 3.384, -0.598], [0.0, 3.384, -0.598], [0.0, 6.769, -0.598], [-3.384, 3.384, -0.598], [-3.384, 8.461, 0.598], [0.0, 1.692, 0.598], [0.0, 5.077, 0.598], [-3.384, 1.692, 0.598], [-3.384, 5.077, 0.598], [-1.692, 5.077, 1.795], [-1.692, 8.461, 1.795], [-5.077, 5.077, 1.795], [1.692, 5.077, 1.795], [-1.692, 1.692, 1.795], [-1.692, 6.769, 2.992], [-5.077, 3.384, 2.992], [-5.077, 6.769, 2.992], [1.692, 6.769, 2.992], [-1.692, 3.384, 2.992], [-0.002, 3.382, 4.189], [-0.0, 6.756, 4.186], [-3.385, 3.381, 4.184], [-3.384, 6.775, 4.186], [-3.386, 10.154, 4.191], [0.004, 5.068, 5.394], [-3.375, 1.681, 5.37], [-3.383, 5.081, 5.371], [-3.398, 8.465, 5.391], [-0.006, 1.695, 5.388], [-1.683, 8.465, 6.542], [-5.07, 5.126, 6.562], [-1.698, 5.037, 6.573], [-1.701, 1.659, 6.592], [1.682, 5.081, 6.622], [-5.054, 3.425, 7.685], [-1.697, 6.754, 7.714], [-1.704, 3.325, 7.791], [1.68, 3.408, 7.833], [1.681, 6.764, 7.849], [-6.685, 3.421, 8.919], [-3.42, 3.39, 8.949], [-3.352, 6.789, 8.971], [-0.073, 6.736, 9.004], [-0.045, 3.343, 9.045], [-2.956, 8.525, 10.101], [-0.45, 8.47, 10.126], [-3.196, 5.093, 10.13], [0.193, 1.642, 10.227], [-0.307, 5.022, 10.22], [-1.358, 2.486, 12.286], [-4.95, 5.49, 12.284], [1.055, 4.739, 12.34], [-1.998, 5.065, 12.471], [3.143, 6.8, 12.503], [-2.994, 7.528, 12.464], [0.123, 7.208, 12.468], [-4.144, 3.017, 12.56], [0.229, 3.03, 14.6], [-1.437, 8.104, 14.691], [-1.807, 0.921, 14.71], [2.373, 5.147, 14.712], [-2.666, 3.475, 14.73], [-0.522, 5.585, 14.707], [-3.545, 5.96, 14.737], [-5.663, 3.884, 14.758], [-2.972, 8.987, 16.963], [-1.26, 3.925, 16.948], [-2.119, 6.479, 16.954], [-0.443, 1.403, 16.96], [1.632, 3.484, 16.909], [-3.404, 1.804, 16.945], [0.87, 6.051, 17.005], [-4.219, 4.353, 17.003], [-0.706, 6.913, 19.228], [-5.81, 5.216, 19.216], [0.114, 4.392, 19.217], [-4.966, 2.707, 19.215], [-2.797, 4.834, 19.23], [2.284, 6.522, 19.276], [-3.72, 7.349, 19.156], [-2.008, 2.272, 19.202]]}, "structure_relaxed_in_r2scan": {"lattice_angstrom": [[3.384, 6.769, 0.0], [-6.769, 3.384, 0.0], [0.155, 0.219, 37.552]], "species": ["Ga", "Ga", "Ga", "Ga", "Ga", "Ga", "Nb", "Nb", "Ga", "Ga", "Ga", "Ga", "Nb", "Nb", "Ga", "Ga", "As", "As", "As", "As", "As", "B", "B", "B", "B", "B", "As", "As", "As", "As", "As", "B", "B", "B", "B", "B", "As", "As", "As", "As", "As", "B", "B", "B", "B", "B", "As", "As", "As", "As", "As", "B", "B", "B", "B", "B", "As", "As", "As", "As", "As", "B", "B", "B", "B", "B", "As", "As", "As", "As", "As", "B", "B", "B", "B", "B", "As", "As", "As", "As", "As", "B", "B", "B", "B", "B", "As", "As", "As", "As", "As", "B", "B", "B", "B", "B", "As", "As", "As", "As", "As", "B", "B", "B", "B", "B", "As", "As", "As", "As", "As", "Ga", "Ga", "Ga", "Nb", "Nb", "Ga", "Ga", "Ga", "Nb", "Nb", "Ga", "Ga", "Ga", "Ga", "Ga", "Ga", "Ga", "Ga", "Ga", "Ga", "Ga", "Ga", "Nb", "Nb", "Ga", "Ga", "Ga", "Ga", "Ga", "Ga", "Nb", "Nb"], "cartesian_positions_angstrom": [[-4.658, 5.6, -16.116], [-2.5, 7.703, -16.069], [-3.824, 3.063, -15.964], [-0.919, 2.583, -16.001], [1.307, 4.745, -16.081], [0.436, 7.312, -15.951], [-1.638, 5.144, -16.016], [0.066, 0.12, -15.96], [-3.312, 5.979, -13.939], [-2.376, 3.415, -13.696], [2.773, 5.107, -13.871], [-0.076, 5.686, -13.76], [0.714, 3.152, -13.977], [-1.282, 8.115, -13.714], [-1.487, 0.995, -13.576], [-5.302, 4.079, -13.49], [-1.737, 3.922, -11.324], [-1.677, 6.573, -11.355], [-5.058, 3.0, -11.355], [1.615, 3.748, -11.382], [1.751, 6.378, -11.289], [-3.405, 3.431, -10.197], [-3.429, 6.795, -10.2], [-3.348, 10.061, -10.159], [0.026, 6.723, -10.148], [-0.029, 3.49, -10.174], [0.001, 1.702, -9.056], [-3.33, 1.696, -9.014], [-3.459, 5.106, -8.982], [-3.363, 8.432, -8.917], [-0.011, 5.091, -8.883], [-5.118, 5.102, -7.782], [-1.667, 1.683, -7.803], [-1.652, 8.452, -7.778], [-1.738, 5.094, -7.765], [1.701, 5.069, -7.729], [-5.075, 3.391, -6.597], [-1.694, 3.38, -6.594], [1.713, 6.778, -6.571], [-1.689, 6.774, -6.567], [-5.086, 6.768, -6.556], [0.007, 6.769, -5.383], [-3.385, 3.384, -5.394], [-3.384, 6.771, -5.373], [-6.756, 3.386, -5.379], [-0.009, 3.388, -5.377], [-3.385, 1.693, -4.19], [-3.38, 5.074, -4.189], [-3.386, 8.464, -4.184], [-0.0, 1.694, -4.186], [0.001, 5.08, -4.185], [1.692, 5.077, -2.992], [-1.692, 1.692, -2.992], [-1.692, 5.077, -2.992], [-1.692, 8.461, -2.992], [-5.077, 5.077, -2.992], [1.692, 6.769, -1.795], [-1.692, 3.384, -1.795], [-1.692, 6.769, -1.795], [-5.077, 3.384, -1.795], [1.692, 3.384, -1.795], [-3.384, 6.769, -0.598], [-6.769, 3.384, -0.598], [0.0, 3.384, -0.598], [0.0, 6.769, -0.598], [-3.384, 3.384, -0.598], [-3.384, 8.461, 0.598], [0.0, 1.692, 0.598], [0.0, 5.077, 0.598], [-3.384, 1.692, 0.598], [-3.384, 5.077, 0.598], [-1.692, 5.077, 1.795], [-1.692, 8.461, 1.795], [-5.077, 5.077, 1.795], [1.692, 5.077, 1.795], [-1.692, 1.692, 1.795], [-1.692, 6.769, 2.992], [-5.077, 3.384, 2.992], [-5.077, 6.769, 2.992], [1.692, 6.769, 2.992], [-1.692, 3.384, 2.992], [-0.002, 3.384, 4.19], [-0.0, 6.762, 4.186], [-3.384, 3.383, 4.186], [-3.382, 6.774, 4.184], [-3.386, 10.159, 4.191], [-0.001, 5.074, 5.391], [-3.376, 1.683, 5.375], [-3.382, 5.082, 5.374], [-3.391, 8.465, 5.386], [-0.011, 1.699, 5.392], [-1.683, 8.445, 6.55], [-5.073, 5.121, 6.556], [-1.696, 5.028, 6.583], [-1.704, 1.674, 6.606], [1.685, 5.105, 6.601], [-5.053, 3.412, 7.676], [-1.699, 6.726, 7.736], [-1.696, 3.335, 7.83], [1.67, 3.432, 7.794], [1.69, 6.778, 7.851], [-6.671, 3.428, 8.928], [-3.439, 3.397, 8.963], [-3.383, 6.786, 8.94], [-0.06, 6.719, 9.02], [-0.007, 3.353, 9.069], [-2.971, 8.509, 10.063], [-0.456, 8.452, 10.118], [-3.49, 5.126, 10.138], [0.381, 1.641, 10.221], [-0.237, 5.028, 10.265], [-1.415, 2.589, 12.344], [-4.946, 5.666, 12.613], [1.066, 4.887, 12.375], [-2.09, 5.162, 12.466], [3.134, 6.944, 12.533], [-2.888, 7.687, 12.446], [0.073, 7.309, 12.492], [-4.2, 3.16, 12.596], [0.214, 3.165, 14.662], [-1.448, 8.224, 14.724], [-1.845, 1.04, 14.737], [2.348, 5.249, 14.779], [-2.712, 3.587, 14.756], [-0.573, 5.697, 14.691], [-3.56, 6.117, 14.82], [-5.741, 3.984, 14.802], [-3.022, 9.115, 17.025], [-1.333, 4.043, 16.992], [-2.156, 6.58, 17.018], [-0.516, 1.496, 17.017], [1.532, 3.588, 17.001], [-3.473, 1.917, 16.994], [0.796, 6.164, 17.007], [-4.285, 4.47, 17.021], [-0.749, 7.039, 19.278], [-5.886, 5.334, 19.264], [0.051, 4.494, 19.269], [-4.999, 2.804, 19.276], [-2.905, 4.929, 19.288], [2.165, 6.615, 19.311], [-3.731, 7.476, 19.198], [-2.052, 2.389, 19.236]]}}], "notes_on_the_results": {"notes": ["in cells 1 and 2 the two interfaces together are rich in the semiconductor's anions, as the search could choose among a face's endings and add atoms; a real contact with fewer to draw on could have another barrier", "the search could add or remove atoms at the chemical potentials given, as if from a reservoir, and the interface energy includes what that gained; had the two crystals been their only source, with pure elements left over, the same cells would give 1.33 J/m², or less if those elements reacted in turn"]}, "run_times": ["structure search with the learned potential PET-MAD, 2 runs (143 to 148 atoms): 910 to 1,026 s each on 16 vCPUs (AMD EPYC).", "r²SCAN relaxation in our DFT code, 2 runs (143 to 148 atoms): 188 to 191 s each on 16 vCPUs (AMD EPYC).", "r²SCAN single point in our DFT code (148 atoms): 716 s on 16 vCPUs (AMD EPYC).", "r²SCAN single point in our DFT code (143 atoms): 137 s on 16 vCPUs (AMD EPYC)."]}